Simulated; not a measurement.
{"formula": "K2B2Se7", "space_group": "C2/c", "property": "electric field gradients and quadrupole couplings", "method": {"name": "r²SCAN+rVV10", "program": "dft", "known_error": "In our tests on 74 crystals, 83 quadrupole couplings of various elements lay typically 10% from the measured ones, and within 25% four times in five, though small ones can be far off."}, "notes": ["The gradients are for atoms at rest. Vzz is the tensor's principal value of largest size. A coupling is the size of eQVzz/h, for the isotope's tabulated quadrupole moment Q (Stone, IAEA, INDC(NDS)-0833, 2021). A site's number counts its element's sites in the structure's order.", "The remaining notes are on the crystal's structure and ground state.", "The gap in r²SCAN+rVV10 is typically 20 to 30% too narrow, by our tests."], "caution": "Some of these results are doubtful; see the notes after them.", "structure": {"cell": {"a": 15.481, "b": 7.004, "c": 12.122, "beta": 120.4}, "sites": [["K", "8f", 0.1026, 0.2237, 0.0215], ["B", "8f", 0.1167, 0.2743, 0.348], ["Se", "4e", 0, 0.4643, 0.25], ["Se", "8f", 0.0828, 0.0069, 0.2677], ["Se", "8f", 0.1288, 0.3, 0.5231], ["Se", "8f", 0.2303, 0.3874, 0.3302]], "relaxed_in": "r²SCAN+rVV10", "starting_structure": "a measured one from the Crystallography Open Database"}, "values": {"sites": {"K": {"Vzz_1e21_V_per_m2": 0.62, "asymmetry": 0.21, "isotope": "39K", "quadrupole_coupling_size_MHz": 0.909, "highest_NQR_line_MHz": 0.458}, "B": {"Vzz_1e21_V_per_m2": 0.23, "asymmetry": 0.81, "Vzz_axis": "at 82° to its shortest bond (to Se)", "isotope": "11B", "quadrupole_coupling_size_MHz": 0.224, "highest_NQR_line_MHz": 0.124}, "Se1": {"Vzz_1e21_V_per_m2": 24.7, "asymmetry": 0.9}, "Se2": {"Vzz_1e21_V_per_m2": 51.0, "asymmetry": 0.88}, "Se3": {"Vzz_1e21_V_per_m2": 51.2, "asymmetry": 0.85}, "Se4": {"Vzz_1e21_V_per_m2": 47.1, "asymmetry": 1.0}}}, "ground_state": {"method": "r²SCAN+rVV10", "program": "dft", "energy_above_hull_meV_per_atom": 0, "magnetic_order": "none"}, "notes_on_the_results": {"notes": ["By Löwdin's projections, B's p orbital along the axis of Vzz holds 0.78 electrons, and the two across it 0.80 each on average. These counts move charge from anions to cations, so they compare only between sites with like neighbours, and to about 0.03 electron. In our tests an imbalance of under 0.2 electron followed the gradient poorly.", "Where the asymmetry is near 1, Vzz's sign and axis say little."]}, "run_times": {"this_property": ["r²SCAN+rVV10 single point with electric field gradients (22 atoms, 72 k-points): 19 s on 16 vCPUs (AMD EPYC).", "r²SCAN+rVV10 single point (22 atoms, 72 k-points): 26 s on 16 vCPUs (AMD EPYC).", "Together these used 12 vCPU-minutes."]}}